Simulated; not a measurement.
{"fragment": "O", "formula": "O", "face": "hexagonal MoSi₂(10-11)", "about": "Part of a network of reactions for the thermal atomic layer deposition of MoSi2 on itself. The slab was cut from the crystal at rev-vdW-DF2's lattice (a = 4.612, c = 6.600 Å), and is 6.8 Å thick, with its lowest 45% of atoms held and Si outermost. In rev-vdW-DF2 it had the lowest surface energy, by only 0.7%, of 24 endings of 6 low-index faces that aren't polar, each in its smallest cell, at chemical potentials midway between those of the film's equilibria with its two neighbouring solids. In rev-vdW-DF2's tests of this slab with Cl, CO and an adatom, a finer k-mesh than the energies' moved an energy of adsorption by up to 0.02 eV (1.5%), a wider cell (where the site was the same) by 0.02 eV (1.3%), and more held layers by 0.03 eV (2.0%), where the percentages are of those energies' mean size. The solid MoSi2 of a cycle's reactions is the usual form, against which this one's static energy is +0.028 eV an atom in rev-vdW-DF2. The film is taken to be this form of the crystal, though it may grow in another, or be amorphous.", "method": "Plane-wave PAW DFT. rev-vdW-DF2 made the structures and vibrations, from starts that learned potentials proposed, and r²SCAN+rVV10, optB88-vdW and RPBE are single points on those structures. optB88-vdW is close kin to rev-vdW-DF2, so their agreement shows little, and RPBE has no dispersion, so it binds large fragments too weakly. A star marks what is adsorbed. Each fragment is alone in its cell on a clean face, where a film that grows is crowded and rough. Energies are electronic, with no zero-point energy unless they say so. The slab is Mo18Si42, with its lowest 27 atoms held, in a cell of 1.07 nm² by 20 Å, with a dipole correction. Its k-mesh is 2×2 shifted for structures and 3×3 for energies, which are extrapolated from a Gaussian smearing of 0.2 eV. Each energy had a search for lower electronic states. rev-vdW-DF2's also tested for a magnet, and the other methods have spin only where it found one. Free molecules and solids were relaxed in rev-vdW-DF2 too, in cells and meshes of their own, and each method has one cutoff for them and the slab. Atoms count as bonded within 1.22 times the sum of their covalent radii plus 0.1 Å, and hollows of different stacking aren't told apart. Wavenumbers are with the slab held still, so by the reduced mass the stretch of a bond to one of its atoms is too low, by up to about half where that atom is much the lighter.", "search": "The learned potential PET-MAD relaxed 32 starts, which were made by docking it at random sites. Another learned potential relaxed 48 more starts. DFT relaxed 4 of the proposed structures.", "known_errors": ["Against 9 binding energies of H, O and small molecules on Ru, Rh and Ir, derived from measurements, the mean absolute error was 0.33 eV (29% of the mean size) in rev-vdW-DF2, 0.49 (43%) in r²SCAN+rVV10, 0.33 (29%) in optB88-vdW and 0.29 (25%) in RPBE. In rev-vdW-DF2, all of them were too strong. RPBE's error is mostly that of NH₃ and two alkanes, which it binds too weakly or not at all. In rev-vdW-DF2, 7 differences between them of over 0.2 eV (0.61 on average) were 25% off, and 100% had the right sign. So rev-vdW-DF2 missed our pass mark (0.2 eV and 25%, with differences under 50% off and 85% right in sign). Trends between faces are barely tested. No measured case had a halogen, a precursor or a large ligand, or was on Mo or a compound.", "A random 75 early fragments were searched again, about three times as hard and from another seed. In rev-vdW-DF2 that found a state over 0.1 eV lower (3% of a mean formation energy) in 6 of them, by at most 0.8 eV. The larger ones among them had had about 50 to 65 starts on PET-MAD, where later ones have 112."], "formation_energy_eV": {"reaction": "H2O(g) → O* + H2(g)", "rev-vdW-DF2": -1.01, "r²SCAN+rVV10": -1.09, "optB88-vdW": -1.11, "RPBE": -0.7, "range": "0.41 eV, 42% of their mean size (0.10 eV without RPBE)", "signs": "agree"}, "in_rev-vdW-DF2": {"bonded": "O to 2 Si", "bonds_to_the_slab_Å": {"O1–Si(s)": [1.67, 1.75]}, "bader_charge_e": -1.61, "work_function_eV": {"clean": 5.07, "with_it": 5.17}, "largest_move_of_a_slab_atom_Å": 0.15, "wavenumbers_cm-1": "221 468 622", "poses_and_their_eV_above_it_on_the_structures_mesh": [["O to 2 Si", 0.0], ["O to 1 Mo and 1 Si", 0.11], ["O to 1 Mo and 2 Si", 0.2], ["O to 2 Si", 0.29]], "structure_Å": "O1 0.00 0.00 1.09; Si(s) -0.70 0.95 -0.10; Si(s) 1.12 -0.87 0.05"}, "run_times": ["a search for a fragment's poses with the learned potential PET-MAD (61 atoms): 45 s on 16 vCPUs (Intel Xeon).", "relaxations with a learned potential, and not DFT (61 atoms): 3 s on one shared H100.", "rev-vdW-DF2 relaxation of a slab, 5 runs (60 to 61 atoms): 27 to 120 s each on 16 vCPUs (AMD EPYC, Intel Xeon).", "rev-vdW-DF2 single point on a slab, with a search for lower electronic states, 3 runs (60 to 61 atoms): 14 to 332 s each on 16 vCPUs (AMD EPYC, Intel Xeon).", "r²SCAN+rVV10 single point on a slab, with a search for lower electronic states, 2 runs (60 to 61 atoms): 54 to 173 s each on 16 vCPUs (AMD EPYC, Intel Xeon).", "optB88-vdW single point on a slab, with a search for lower electronic states, 2 runs (60 to 61 atoms): 45 to 62 s each on 16 vCPUs (Intel Xeon).", "RPBE single point on a slab, with a search for lower electronic states, 2 runs (60 to 61 atoms): 12 to 13 s each on 16 vCPUs (AMD EPYC).", "rev-vdW-DF2 force constants of an adsorbate by finite differences in the DFT code (61 atoms): 53 s on 16 vCPUs (AMD EPYC)."]}